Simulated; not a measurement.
{"formula": "Y6RuTe5", "space_group": "C2/m", "property": "relaxed structure and formation energy", "method": {"name": "r²SCAN+rVV10", "program": "dft", "known_error": "On compounds with a large volume per atom in our tests, it missed measured formation enthalpies by 0.06 eV per atom and volumes by 1.7% on average. Its competing phases and elements may have used any of our builds. Put on one zero, their energies agreed within 0.13 meV per atom in nine of ten, but about one magnetic run in fifty ended in another state."}, "notes": ["A learned potential took the relaxation's first steps, and DFT finished it. No distortion of lower symmetry was looked for, except any that an order of spins or orbitals brings, so the crystal may be unstable against one.", "The values with spin–orbit coupling rest on a further run, with no atom moved and the spins started along c. All the others leave it out.", "The hull is built from a list of measured and predicted phases of these elements, in the same method. Most of those were relaxed by a learned potential and then loosely by DFT, which in a few left the potential's cell as it was.", "In our tests the cohesive energies of 22 transition metals missed by 0.4 eV per atom on average, and a compound carries its elements' errors in proportion.", "The states at the Fermi level are averaged over about 0.1 eV.", "A label such as Y1 counts that element's sites, in the structure's order.", "The formation energy is relative to hcp Y (ferromagnetic in r²SCAN+rVV10, unlike the real metal; the moments lower that metal by about 40 meV per Y atom), hcp Ru and trigonal Te.", "Our list of phases has no other structure of this formula, so none was compared."], "caution": "Some of these results are doubtful; see the notes after them.", "structure": {"cell": {"a": 7.566, "b": 13.062, "c": 7.506, "beta": 109.6}, "sites": [["Y", "4i", 0.2144, 0, 0.7707], ["Y", "8j", 0.2182, 0.1465, 0.2204], ["Ru", "2a", 0, 0, 0], ["Te", "2d", 0, 0.5, 0.5], ["Te", "4g", 0, 0.3358, 0], ["Te", "4h", 0, 0.1789, 0.5]], "relaxed_in": "r²SCAN+rVV10", "before_relaxation": {"source": "a guess, made by putting other elements into another crystal's structure, and relaxing or resizing it with learned potentials", "space_group": "C2/m", "cell": {"a": 7.651, "b": 13.185, "c": 7.578, "beta": 109.59}, "sites": [["Y", "4i", 0.2141, 0, 0.7693], ["Y", "8j", 0.2159, 0.1442, 0.2199], ["Ru", "2a", 0, 0, 0], ["Te", "2d", 0, 0.5, 0.5], ["Te", "4g", 0, 0.3354, 0], ["Te", "4h", 0, 0.1798, 0.5]]}}, "values": {"formation_energy_eV_per_atom": -1.414, "energy_above_hull_meV_per_atom": 0, "cohesive_energy_eV_per_atom": 5.19, "band_gap_eV": 0.0, "states_at_fermi_level_per_eV_per_atom": 0.39, "unenhanced_sommerfeld_coefficient_mJ_per_K2_per_mol_of_atoms": 0.93, "density_g_per_cm3": 6.05, "volume_Å3_per_atom": 29.12, "magnetic_order": "antiferromagnetic", "kind_of_order_is_decided_in_this_method": false, "net_moment_μB_per_formula_unit": 0.0, "formation_energy_with_spin_orbit_eV_per_atom": -1.406, "band_gap_with_spin_orbit_eV": 0.0, "states_at_fermi_level_with_spin_orbit_per_eV_per_atom": 0.39, "dimensions_of_bonding": 3, "is_polar": false, "nearest_neighbours_Å": {"Y–Ru": 2.7, "Y–Te": 3.1}, "neighbours": {"Y1": "1 Ru at 2.73 Å and 5 Te (2 at 3.12, 2 at 3.16 and 1 at 3.43 Å)", "Y2": "1 Ru at 2.70 Å and 5 Te (2 at 3.10, 2 at 3.12 and 1 at 3.34 Å)", "Ru": "6 Y (4 at 2.70 and 2 at 2.73 Å) [octahedron]", "Te1": "6 Y (4 at 3.10 and 2 at 3.43 Å)", "Te2": "6 Y at 3.12 Å", "Te3": "6 Y (2 at 3.10, 2 at 3.16 and 2 at 3.34 Å)"}, "shortest_distances_of_other_pairs_Å": {"Y–Y": 3.81}, "lowest_mixture_of_other_formulas": [{"formula": "YTe", "space_group": "P6_3/mmc", "share_of_atoms": 0.75, "formation_energy_eV_per_atom": -1.578, "structure_is_by_analogy": true}, {"formula": "Y5Ru2Te2", "space_group": "Cmce", "share_of_atoms": 0.188, "formation_energy_eV_per_atom": -0.879, "structure_is_from": "Alexandria"}, {"formula": "YRu2", "space_group": "P6_3/mmc", "share_of_atoms": 0.062, "formation_energy_eV_per_atom": -0.301, "structure_is_from": "the Materials Project"}], "energy_above_that_mixture_meV_per_atom": -47}, "notes_on_the_results": {"notes": ["Through its 5 Te, each Y shares edges with 8 Y, and corners with 9 Y (Y–Te–Y 75 to 180°). That count leaves out Ru.", "The YTe in the mixture lies 35 meV per atom below a measured form, which is in space group Fm-3m (COD 9008769).", "The relaxed crystal is itself among the listed phases, one built by analogy with a form of Y₆RuSe₅.", "The magnetic order is undecided, since the lowest states are too close to rank with confidence. DFT often gives a metal weak moments that the real one lacks, so this one's may not be real.", "In its magnetic order, a distortion strains the crystal by up to 0.3%, which is averaged out in the structure that is given."]}, "run_times": {"relaxation_and_ground_state": ["The learned potential PET-MAD, first guess at the structure, which DFT may not use (12 atoms): 17 s on 4 vCPUs (AMD EPYC).", "r²SCAN+rVV10 single point (12 atoms, 3×3×3 k-mesh, spin-polarised): 23 s on 4 vCPUs (AMD EPYC).", "r²SCAN+rVV10 single point, 13 runs: from 8 s (12 atoms, 96 k-points, spin-polarised, light settings) to 2.1 min (24 atoms, 144 k-points, spin-polarised) on 16 vCPUs (AMD EPYC), summing to 6.5 min.", "r²SCAN+rVV10 relaxation, 2 runs (spin-polarised): 30 s (12 atoms, 5×5×5 k-mesh, 5 steps) and 2.6 min (24 atoms, 60 k-points, 6 steps) on 16 vCPUs (AMD EPYC).", "r²SCAN+rVV10 single point with band energies (24 atoms, 144 k-points, bands at 192 k-points, spin-polarised): 4.0 min on 16 vCPUs (AMD EPYC).", "r²SCAN+rVV10 single point with density of states (24 atoms, 32 k-points, 256-point k-mesh for the density of states, spin-polarised): 3.2 min on 16 vCPUs (AMD EPYC).", "r²SCAN+rVV10+SOC single point with density of states (24 atoms, 32 k-points, 256-point k-mesh for the density of states): 44 min on 16 vCPUs (AMD EPYC).", "Together these used 16 vCPU-hours."]}}